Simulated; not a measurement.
{"material": "amorphous SiO₂/largely crystalline HfO₂ with an oxide layer of 75% Ba and 25% W", "family": "dipole layers between amorphous silica and largely crystalline hafnia", "design": {"dopant": "W", "codopant": "Ba", "share": 75}, "added_cations_1e14_per_cm2": {"Ba": 5.44, "W": 1.81}, "method": "Learned potentials made this structure. NEP89 quenched the two films, and PET-MAD relaxed them, and then, with every mass set to 25 u, melted the middle of the stack at 5000 K, held it at 3200 K for 4.5 ps, cooled it to 1400 K in 9 ps and then to 100 K, and relaxed it. r²SCAN at 500 eV (PAW, Γ point, dipole correction) then relaxed it for up to 12 steps, towards 0.12 eV/Å. Atoms tagged 0 stayed where the potentials put them, and those tagged 2 moved as one body. The undoped stacks' and crystalline oxides' values were calculated beforehand in the DFT code, with the same PAW files. A threshold shift is the vacuum step of a blank, which is the same stack with a layer of HfO₂, less this stack's.", "check_against_measurements": "This method missed its check: for six elements, differences between mean shifts were 0.32 V off, where 0.25 was allowed and predicting no change gives 0.44. That supports a large change's direction, and not its size. The other quantities are unchecked. No measured shift was compared for Ba. No measured shift was compared for W.", "limits": "There is no silicon channel, gate metal or fixed charge, and the layer was put at the interface by hand. The potentials have no explicit long-range electrostatics. PET-MAD's energies favour large dipoles more than r²SCAN's do, so it probably exaggerates differences between layers. The slab's free faces can set its gap. The melt's height is fixed by an assumed volume for each oxide, which the added thickness mostly repeats.", "note": "This is one small glass. Its step scatters from glass to glass by 0.6 to 1.2 V, depending on the layer, so only the mean of many is a prediction. A state's shares are as the DFT code divides it among the atoms, and another division would give other shares.", "zero_of_the_shifts": "The blank only adds HfO₂ to HfO₂, which should shift nothing, yet its vacuum step lies 0.26 ± 0.05 V from that of the stack with no layer, for an unknown cause. So the zero of these shifts is unsure by about that much, and those from the blank were mostly more negative than the measured ones.", "threshold_shift_of_all_cells_V": {"mean": -1.109, "standard_error": 0.077, "cells": 126, "mean_from_the_stack_with_no_layer": -0.844}, "r2SCAN": {"vacuum_step_hafnia_less_silica_eV": -1.065, "slab_gap_eV": 3.103, "highest_filled_state_shares": {"O": 0.93, "Si": 0.02, "Hf": 0.0, "Ba": 0.05, "W": 0.0}, "lowest_empty_state_shares": {"O": 0.41, "Si": 0.0, "Hf": 0.09, "Ba": 0.02, "W": 0.49}, "threshold_shift_V": -0.46, "largest_force_left_eV_per_angstrom": 0.084, "dopants": {"Ba": {"effective_coordination_number": 5.93, "oxygen_bond_angstrom": 2.725, "share_of_its_oxygens_on_Si": 0.5, "share_of_its_oxygens_on_Hf": 0.5}, "W": {"effective_coordination_number": 4.46, "oxygen_bond_angstrom": 1.835, "share_of_its_oxygens_on_Si": 0.0, "share_of_its_oxygens_on_Hf": 0.7}}, "Si_O_Si_bridges": 43, "oxygens_on_one_Si": 10, "O_O_bonds": 0}, "structure_from_the_learned_potentials": {"cell_angstrom": [10.5, 10.5, 30.0], "elements": "O Si Si O O O Si O O O O Si O Si Si O Si Si O O O Si Si O O O O O O O O O Si O O O Si Si O O O Si O O O O Si O Si O Si O O O O Si O O Si Si O O Si Si O O Si O Si O O O Hf O O Hf O O Hf O O O Hf Hf Hf O O Hf O O Hf O O Hf O O O Hf O O O O O O Hf Hf O O O O O O O O O O O Hf Hf O O O O O O Hf Hf O O Hf O O Hf Hf Hf O O O O Hf O Hf Hf Hf Ba O Ba Ba O O W O O Ba O O O O Ba Ba O W O O", "tags": "11011110011110101111101110110111100101000000001100000110011111001001000012212211222112212211122211111112211121121222122111212212221122222111122111111111111111111111", "positions_angstrom": [[1.322, 2.43, 9.775], [1.459, 7.807, 9.391], [0.545, 3.571, 8.957], [0.433, 2.894, 12.225], [10.477, 4.565, 10.148], [8.413, 3.598, 12.379], [4.838, 1.58, 11.834], [4.433, 6.752, 5.37], [5.133, 9.379, 5.866], [9.388, 9.293, 10.843], [4.832, 5.485, 9.609], [9.938, 6.063, 10.367], [9.641, 2.159, 14.407], [8.955, 9.348, 7.007], [5.213, 9.003, 12.011], [5.259, 4.156, 5.426], [10.19, 5.554, 15.263], [0.414, 8.496, 14.866], [0.643, 6.861, 14.97], [4.943, 1.319, 10.232], [10.207, 6.857, 11.752], [8.358, 6.497, 8.26], [0.034, 8.507, 11.706], [6.351, 2.182, 12.174], [3.707, 2.552, 12.343], [4.256, 7.725, 7.808], [8.435, 6.32, 9.89], [10.16, 4.734, 13.894], [6.817, 6.023, 8.184], [4.71, 0.073, 12.547], [9.612, 8.868, 15.802], [6.703, 8.865, 12.619], [5.748, 0.069, 9.596], [9.848, 2.943, 7.983], [9.446, 10.3, 8.221], [4.341, 7.748, 12.455], [4.066, 5.213, 5.804], [0.591, 1.711, 11.086], [5.896, 3.523, 7.836], [5.955, 1.586, 5.911], [10.474, 4.151, 5.693], [6.244, 3.152, 6.29], [1.408, 8.662, 8.044], [2.59, 8.597, 5.803], [10.284, 9.016, 6.081], [8.441, 7.936, 7.58], [6.884, 3.721, 11.804], [9.584, 1.338, 10.48], [6.064, 0.06, 6.524], [7.864, 3.404, 6.104], [1.165, 8.214, 6.511], [2.559, 4.74, 5.356], [1.379, 4.453, 7.86], [7.367, 0.153, 9.821], [1.234, 0.463, 11.768], [1.242, 4.994, 6.308], [0.971, 6.608, 6.339], [2.631, 6.688, 9.541], [9.747, 3.29, 13.274], [8.971, 0.01, 9.786], [5.246, 9.225, 10.35], [6.869, 3.99, 10.165], [9.262, 3.897, 6.768], [3.867, 6.323, 8.597], [1.409, 8.539, 10.819], [5.434, 0.229, 8.024], [4.122, 8.143, 6.209], [0.142, 6.919, 9.181], [6.134, 4.733, 8.898], [9.126, 5.378, 7.41], [7.634, 10.082, 6.367], [3.843, 5.244, 7.403], [6.776, 7.605, 19.322], [5.441, 7.716, 22.827], [5.44, 10.44, 22.633], [7.417, 2.068, 19.313], [8.94, 7.716, 22.825], [7.192, 5.23, 24.588], [0.965, 5.188, 18.2], [8.651, 0.532, 18.833], [8.943, 10.439, 22.634], [0.19, 2.789, 24.638], [8.94, 3.937, 24.215], [8.65, 4.926, 20.368], [6.589, 4.637, 17.747], [3.689, 5.23, 24.588], [8.938, 2.465, 22.825], [4.948, 5.092, 20.574], [3.69, 8.039, 24.64], [7.19, 2.788, 24.644], [8.756, 9.901, 20.468], [7.151, 6.323, 20.973], [6.837, 9.031, 20.751], [8.942, 9.186, 24.217], [0.191, 8.038, 24.64], [0.191, 10.481, 24.591], [1.683, 3.369, 18.779], [1.592, 3.514, 20.8], [7.048, 7.96, 17.133], [6.978, 10.349, 15.768], [5.469, 6.102, 18.816], [6.714, 3.986, 19.86], [4.728, 3.646, 17.933], [0.189, 5.231, 24.588], [1.941, 3.936, 24.215], [9.076, 7.587, 17.26], [2.797, 5.606, 17.376], [3.801, 6.526, 21.071], [7.19, 10.479, 24.59], [3.621, 1.13, 21.065], [3.216, 4.922, 14.7], [8.942, 5.19, 22.631], [2.155, 0.633, 18.542], [1.941, 10.439, 22.633], [5.441, 5.19, 22.632], [5.441, 2.465, 22.828], [7.265, 1.052, 21.05], [5.441, 3.937, 24.215], [7.19, 6.601, 23.115], [4.443, 0.312, 16.864], [5.513, 5.05, 16.016], [0.288, 5.157, 20.227], [1.941, 2.465, 22.826], [3.44, 9.239, 20.211], [3.69, 2.789, 24.641], [3.69, 1.35, 23.116], [5.127, 10.266, 20.506], [7.191, 8.038, 24.642], [1.94, 5.19, 22.632], [1.941, 9.186, 24.216], [0.666, 1.698, 20.976], [0.192, 9.462, 20.55], [0.19, 6.6, 23.114], [5.441, 9.187, 24.217], [0.189, 1.35, 23.115], [1.94, 7.717, 22.824], [3.69, 10.48, 24.592], [8.69, 8.287, 19.15], [5.426, 1.277, 19.115], [1.874, 10.494, 20.495], [3.511, 3.761, 20.624], [7.19, 1.351, 23.117], [3.69, 6.601, 23.114], [3.733, 1.793, 18.096], [2.714, 8.475, 17.664], [5.474, 9.13, 18.601], [2.401, 0.908, 13.915], [10.095, 1.825, 17.079], [1.657, 9.336, 15.371], [8.237, 5.784, 18.516], [5.774, 9.472, 16.703], [3.1, 2.742, 16.264], [8.758, 6.122, 15.781], [3.458, 5.257, 12.077], [0.014, 8.899, 13.282], [7.533, 2.945, 17.438], [9.098, 3.149, 19.762], [0.431, 7.081, 17.901], [6.488, 6.781, 14.073], [8.037, 0.29, 13.362], [4.826, 8.386, 15.712], [3.759, 4.474, 16.299], [6.014, 4.83, 12.534], [0.211, 4.556, 16.478]]}, "structure_after_r2SCAN": {"cell_angstrom": [10.5, 10.5, 30.0], "elements": "O Si Si O O O Si O O O O Si O Si Si O Si Si O O O Si Si O O O O O O O O O Si O O O Si Si O O O Si O O O O Si O Si O Si O O O O Si O O Si Si O O Si Si O O Si O Si O O O Hf O O Hf O O Hf O O O Hf Hf Hf O O Hf O O Hf O O Hf O O O Hf O O O O O O Hf Hf O O O O O O O O O O O Hf Hf O O O O O O Hf Hf O O Hf O O Hf Hf Hf O O O O Hf O Hf Hf Hf Ba O Ba Ba O O W O O Ba O O O O Ba Ba O W O O", "tags": "11011110011110101111101110110111100101000000001100000110011111001001000012212211222112212211122211111112211121121222122111212212221122222111122111111111111111111111", "positions_angstrom": [[1.354, 2.464, 9.785], [1.464, 7.818, 9.388], [0.545, 3.571, 8.957], [0.448, 2.959, 12.238], [10.466, 4.572, 10.139], [8.432, 3.652, 12.313], [4.82, 1.716, 11.794], [4.433, 6.752, 5.37], [5.133, 9.379, 5.866], [9.352, 9.308, 10.76], [4.831, 5.483, 9.601], [9.947, 6.076, 10.364], [9.623, 2.349, 14.423], [8.955, 9.348, 7.007], [5.191, 9.173, 11.985], [5.259, 4.156, 5.426], [10.006, 5.799, 15.142], [0.256, 8.722, 14.772], [0.471, 7.095, 14.89], [4.966, 1.455, 10.194], [10.213, 6.911, 11.728], [8.358, 6.497, 8.26], [-0.003, 8.561, 11.644], [6.325, 2.294, 12.184], [3.697, 2.708, 12.281], [4.256, 7.725, 7.808], [8.447, 6.341, 9.888], [10.078, 4.914, 13.815], [6.817, 6.023, 8.184], [4.65, 0.218, 12.498], [9.393, 9.13, 15.596], [6.682, 9.077, 12.597], [5.767, 0.188, 9.59], [9.848, 2.943, 7.983], [9.446, 10.3, 8.221], [4.342, 7.896, 12.41], [4.066, 5.213, 5.804], [0.643, 1.762, 11.113], [5.896, 3.523, 7.836], [5.955, 1.586, 5.911], [10.474, 4.151, 5.693], [6.244, 3.152, 6.29], [1.408, 8.662, 8.044], [2.59, 8.597, 5.803], [10.284, 9.016, 6.081], [8.441, 7.936, 7.58], [6.894, 3.808, 11.792], [9.645, 1.356, 10.499], [6.064, 0.06, 6.524], [7.864, 3.404, 6.104], [1.165, 8.214, 6.511], [2.559, 4.74, 5.356], [1.379, 4.453, 7.86], [7.383, 0.304, 9.808], [1.324, 0.539, 11.794], [1.242, 4.994, 6.308], [0.971, 6.608, 6.339], [2.647, 6.708, 9.555], [9.751, 3.425, 13.247], [8.977, 0.072, 9.769], [5.255, 9.353, 10.335], [6.887, 4.014, 10.15], [9.262, 3.897, 6.768], [3.867, 6.323, 8.597], [1.388, 8.598, 10.786], [5.434, 0.229, 8.024], [4.122, 8.143, 6.209], [0.166, 6.907, 9.172], [6.134, 4.733, 8.898], [9.126, 5.378, 7.41], [7.634, 10.082, 6.367], [3.843, 5.244, 7.403], [6.52, 7.996, 19.13], [5.166, 8.11, 22.619], [5.165, 10.833, 22.425], [7.166, 2.445, 19.092], [8.665, 8.109, 22.617], [6.917, 5.623, 24.38], [0.74, 5.582, 18.075], [8.397, 0.905, 18.652], [8.668, 10.833, 22.426], [-0.085, 3.183, 24.43], [8.666, 4.33, 24.007], [8.387, 5.298, 20.172], [6.337, 5.011, 17.557], [3.415, 5.624, 24.38], [8.664, 2.859, 22.617], [4.695, 5.487, 20.368], [3.415, 8.432, 24.432], [6.915, 3.182, 24.435], [8.489, 10.275, 20.275], [6.878, 6.705, 20.77], [6.573, 9.408, 20.569], [8.667, 9.58, 24.009], [-0.084, 8.432, 24.432], [-0.084, 10.874, 24.382], [1.461, 3.756, 18.639], [1.345, 3.92, 20.652], [6.809, 8.331, 16.929], [6.773, 10.77, 15.635], [5.223, 6.493, 18.608], [6.463, 4.366, 19.667], [4.458, 4.032, 17.792], [-0.086, 5.624, 24.38], [1.666, 4.33, 24.006], [8.832, 7.897, 17.09], [2.562, 5.991, 17.227], [3.54, 6.917, 20.854], [6.915, 10.872, 24.382], [3.353, 1.536, 20.84], [2.908, 5.243, 14.564], [8.667, 5.583, 22.422], [1.882, 1.01, 18.335], [1.666, 10.832, 22.425], [5.166, 5.584, 22.424], [5.166, 2.859, 22.62], [6.99, 1.438, 20.843], [5.166, 4.33, 24.007], [6.915, 6.995, 22.906], [4.192, 0.687, 16.667], [5.234, 5.394, 15.843], [0.025, 5.548, 20.074], [1.666, 2.858, 22.617], [3.186, 9.64, 20.037], [3.416, 3.183, 24.433], [3.415, 1.743, 22.908], [4.88, 10.657, 20.31], [6.916, 8.431, 24.434], [1.665, 5.583, 22.424], [1.666, 9.579, 24.008], [0.404, 2.09, 20.776], [-0.068, 9.846, 20.35], [-0.085, 6.994, 22.906], [5.166, 9.58, 24.009], [-0.086, 1.744, 22.907], [1.665, 8.11, 22.616], [3.416, 10.874, 24.383], [8.435, 8.664, 18.958], [5.187, 1.645, 18.907], [1.607, 10.886, 20.291], [3.264, 4.156, 20.505], [6.915, 1.744, 22.908], [3.415, 6.995, 22.906], [3.49, 2.162, 17.933], [2.544, 8.773, 17.57], [5.227, 9.514, 18.4], [2.471, 1.069, 13.967], [10.027, 2.184, 17.058], [1.477, 9.564, 15.316], [7.986, 6.166, 18.319], [5.554, 9.862, 16.504], [2.852, 3.084, 16.125], [8.561, 6.385, 15.608], [3.483, 5.381, 12.022], [-0.09, 9.047, 13.179], [7.251, 3.321, 17.241], [8.852, 3.534, 19.548], [0.183, 7.454, 17.747], [6.398, 6.996, 13.978], [8.086, 0.464, 13.339], [4.635, 8.813, 15.454], [3.49, 4.828, 16.151], [6.049, 4.954, 12.489], [-0.016, 4.86, 16.411]]}, "run_times": ["melt and quench of 2 cells with the learned potential PET-MAD, 64 runs (164 atoms): 1,806 to 5,911 s each on 4 vCPUs (AMD EPYC, Intel Xeon).", "r²SCAN relaxation, 127 runs (164 atoms): 127 to 850 s each on 16 vCPUs (AMD EPYC, Intel Xeon).", "HSE06 single point, 4 runs (164 atoms): 457 to 719 s each on 16 vCPUs (AMD EPYC)."]}